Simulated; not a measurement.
{"formula": "Sr3Pd20Si6", "space_group": "Fm-3m", "property": "electric field gradients and quadrupole couplings", "method": {"name": "r²SCAN", "program": "our DFT code", "known_error": "In our tests on 74 crystals, 83 quadrupole couplings of various elements lay typically 10% from the measured ones, and within 25% four times in five, though small ones can be far off."}, "notes": ["The gradients are for atoms at rest. Vzz is the tensor's principal value of largest size. A coupling is the size of eQVzz/h, for the isotope's tabulated quadrupole moment Q (Stone, IAEA, INDC(NDS)-0833, 2021). A site's number counts its element's sites in the structure's order."], "caution": "Some of these results are doubtful; see the notes after them.", "structure": {"cell": {"a": 12.349}, "sites": [["Sr", "4a", 0, 0, 0], ["Sr", "8c", 0.25, 0.25, 0.25], ["Pd", "32f", 0.387, 0.387, 0.387], ["Pd", "48h", 0, 0.1735, 0.1735], ["Si", "24e", 0.2678, 0, 0]], "relaxed_in": "r²SCAN", "starting_structure": "a calculated one from the Alexandria database"}, "values": {"sites": {"Sr1": {"Vzz_1e21_V_per_m2": 0.0}, "Sr2": {"Vzz_1e21_V_per_m2": 0.0}, "Pd1": {"Vzz_1e21_V_per_m2": 4.21, "asymmetry": 0.0, "Vzz_axis": "along ⟨111⟩", "isotope": "105Pd", "quadrupole_coupling_size_MHz": 67.2, "highest_NQR_line_MHz": 20.2}, "Pd2": {"Vzz_1e21_V_per_m2": 1.8, "asymmetry": 0.21, "Vzz_axis": "along ⟨110⟩ (towards a neighbouring Pd)", "isotope": "105Pd", "quadrupole_coupling_size_MHz": 28.8, "highest_NQR_line_MHz": 8.56}, "Si": {"Vzz_1e21_V_per_m2": 1.56, "asymmetry": 0.0}}}, "ground_state": {"method": "r²SCAN", "program": "our DFT code", "energy_above_hull_meV_per_atom": 0, "magnetic_order": "none"}, "notes_on_the_results": {"notes": ["At Pd2, a coarser mesh of k-points changes the gradient by 10%.", "By Löwdin's projections, Pd1's d orbitals hold 9.33 electrons, and dxy + dx²−y² − (dxz + dyz)/2 − dz² is −0.14, with z along the axis of Vzz; Pd2's d orbitals hold 9.38 electrons, and dxy + dx²−y² − (dxz + dyz)/2 − dz² is −0.04, with z along the axis of Vzz. These counts move charge from anions to cations, so they compare only between sites with like neighbours, and to about 0.03 electron. A positive imbalance makes Vzz more positive, but uneven p orbitals, which aren't counted, often outweigh it.", "The gradient at Pd1 and Pd2 is what is left of large parts that cancel. In our repeats of gradients over 0.3 × 10²¹ V/m² that passed our other checks, our DFT code's and VASP's sizes differed by over a quarter at 3 of 36 sites of Pd and 12 of 55 of Pt.", "At Si, a coarser mesh of k-points may change the gradient by up to a quarter, or by 0.04 × 10²¹ V/m² where it is small."]}, "run_times": {"this_property": ["Our DFT code, r²SCAN single point with electric field gradients (29 atoms, 6×6×6 k-mesh): 17 s on 16 vCPUs (Intel Xeon).", "Our DFT code, r²SCAN single point with electric field gradients (29 atoms, 5×5×5 k-mesh): 35 s on 4 vCPUs (Intel Xeon).", "Our DFT code, r²SCAN single point (29 atoms, 6×6×6 k-mesh): 22 s on 16 vCPUs (Intel Xeon).", "Together these used 13 vCPU-minutes."]}}